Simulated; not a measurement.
{"formula": "ClF", "space_group": "P2_1/c", "property": "electric field gradients and quadrupole couplings", "method": {"name": "r²SCAN+rVV10", "program": "dft", "known_error": "In our tests on 74 crystals, 83 quadrupole couplings of various elements lay typically 10% from the measured ones, and within 25% four times in five, though small ones can be far off."}, "notes": ["The gradients are for atoms at rest. Vzz is the tensor's principal value of largest size. A coupling is the size of eQVzz/h, for the isotope's tabulated quadrupole moment Q (Stone, IAEA, INDC(NDS)-0833, 2021).", "The remaining notes are on the crystal's structure and ground state.", "In a crystal of molecules, the gap in r²SCAN+rVV10 was typically 35 to 45% narrower than by G₀W₀ in our tests."], "structure": {"cell": {"a": 6.153, "b": 3.767, "c": 6.318, "beta": 104.59}, "sites": [["Cl", "4e", 0.1637, 0.007, 0.2923], ["F", "4e", 0.382, 0.2174, 0.8503]], "relaxed_in": "r²SCAN+rVV10", "starting_structure": "a calculated one from the Materials Project"}, "values": {"sites": {"Cl": {"Vzz_1e21_V_per_m2": 66.1, "asymmetry": 0.21, "Vzz_axis": "towards a neighbouring F", "isotope": "35Cl", "quadrupole_coupling_size_MHz": 131, "highest_NQR_line_MHz": 65.8}, "F": {"Vzz_1e21_V_per_m2": 39.0, "asymmetry": 0.03}}}, "ground_state": {"method": "r²SCAN+rVV10", "program": "dft", "energy_above_hull_meV_per_atom": 65, "magnetic_order": "none"}, "notes_on_the_results": {"notes": ["By Löwdin's projections, Cl's p orbital along the axis of Vzz holds 0.83 electrons, and the two across it 1.92 each on average. These counts move charge from anions to cations, so they compare only between sites with like neighbours, and to about 0.03 electron. In our tests such counts followed large changes of a gradient, but not always those of about 10%.", "The remaining notes are on the crystal's structure and ground state.", "Another structure of this formula, one from Alexandria in space group P2_12_12_1, lies 7 meV per atom below the crystal."]}, "run_times": {"this_property": ["r²SCAN+rVV10 single point with electric field gradients (8 atoms, 250 k-points): 10 s on 4 vCPUs (AMD EPYC).", "r²SCAN+rVV10 single point (8 atoms, 250 k-points): 14 s on 4 vCPUs (AMD EPYC).", "Together these used 96 vCPU-seconds."]}}